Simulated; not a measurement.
{"formula": "Hg(AsF6)Br", "space_group": "P1", "property": "orbital make-up of the electronic states", "method": {"name": "r²SCAN+rVV10, with Löwdin's projections of the states", "program": "our DFT code", "known_error": "In our tests on 61 crystals, our DFT code and VASP agreed within 0.05 eV on a centre and 1 point on a share nine times in ten, but another choice of orbitals often changes a share by 10 to 60% of itself, and typically moves a centre by 0.1 eV, or by 0.3 for an early metal's d and 0.7 for a metal's p."}, "notes": ["Our DFT code projects the states on free atoms' orbitals, made orthogonal by Löwdin's method, and our own script averages over energy, so counts and shares are approximate.", "A shell's centre is the mean energy of the middle 80% of its filled states, over all its element's atoms, and its marks are the means around their 10% and 90% points. Its count includes its share of the bonds, so a formally empty shell has one too.", "What a shell has below the lowest energy that is counted, as in the 2s bands of N, O and F, is left out, so its count can be short.", "Energies are from the valence-band top, and states are counted down to −12 eV, or −17 for Hg 5d and As 4s. A shell may have gaps between its marks, so its centre is a mean and needn't be a level. Weight in a distant band can pull a mark far out, and the centre too.", "The shares of the highest filled and the lowest empty state are means over any states that are degenerate with them. Those within 0.3 eV can differ, since a flatter band nearby can outweigh that state.", "These states are calculated without spin–orbit coupling, which would split Br 4p and Hg 5d.", "The remaining notes are on the crystal's structure and ground state.", "The gap of a halide in r²SCAN+rVV10 is typically 25 to 35% too narrow, by our tests."], "caution": "Some of these results are doubtful; see the notes after them.", "values": {"filled_shells": {"Hg 5d": {"electrons_per_atom": 9.9, "centre_eV": -4.92, "lower_mark_eV": -5.8, "upper_mark_eV": -3.1}, "As 4s": {"electrons_per_atom": 0.6, "centre_eV": -10.05, "lower_mark_eV": -10.1, "upper_mark_eV": -10.0}, "As 4p": {"electrons_per_atom": 0.9, "centre_eV": -6.31, "lower_mark_eV": -6.5, "upper_mark_eV": -5.0}, "Br 4p": {"electrons_per_atom": 5.3, "centre_eV": -0.96, "lower_mark_eV": -4.6, "upper_mark_eV": -0.1}, "F 2p": {"electrons_per_atom": 5.5, "centre_eV": -3.49, "lower_mark_eV": -6.4, "upper_mark_eV": -2.0}}, "shares_within_0.3_eV_of_the_valence_band_top_percent": {"Br 4p": 91, "F 2p": 5, "Hg 5d": 3, "the rest": 1}, "shares_within_0.3_eV_of_the_conduction_band_bottom_percent": {"Br 4p": 27, "F 2p": 5, "As 4s": 2, "Hg 5d": 2, "the rest": 65}, "shares_of_the_highest_filled_state_percent": {"Br 4p": 93, "Hg 5d": 4, "F 2p": 3}, "shares_of_the_lowest_empty_state_percent": {"Br 4p": 27, "F 2p": 3, "As 4s": 3, "Hg 5d": 2, "the rest": 65}}, "structure": {"cell": {"a": 4.637, "b": 5.338, "c": 5.906, "alpha": 93.18, "beta": 89.72, "gamma": 100.27}, "sites": [["Hg", "1a", 0, 0, 0], ["As", "1a", 0.9857, 0.4416, 0.6173], ["Br", "1a", 0.4847, 0.9215, 0.1625], ["F", "1a", 0.1316, 0.3633, 0.3584], ["F", "1a", 0.1936, 0.7472, 0.6295], ["F", "1a", 0.2665, 0.3303, 0.7605], ["F", "1a", 0.7074, 0.5467, 0.4842], ["F", "1a", 0.7846, 0.1314, 0.6291], ["F", "1a", 0.8455, 0.511, 0.887]], "relaxed_in": "r²SCAN+rVV10", "starting_structure": "a calculated one from the Alexandria database"}, "ground_state": {"method": "r²SCAN+rVV10", "program": "our DFT code", "energy_above_hull_meV_per_atom": 0, "magnetic_order": "none"}, "notes_on_the_results": {"notes": ["The rest of the states lies in shells that aren't named, such as most elements' outer s, or in no orbital, as between the atoms. At the conduction-band bottom it is so large that the named shells are a poor description. Most metals' empty p shells aren't projected on, so their neighbours' counts and shares take in part of that weight."]}, "run_times": {"this_property": ["Our DFT code, r²SCAN+rVV10 single point with density of states (9 atoms, 150 k-points, 1,320-point k-mesh for the density of states): 28 s on 16 vCPUs (AMD EPYC)."]}}